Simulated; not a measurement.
{"formula": "K2WCl6", "space_group": "C2/m", "property": "orbital make-up of the electronic states", "method": {"name": "r²SCAN+U+rVV10 (U = 3 eV on W), with Löwdin's projections of the states", "program": "our DFT code", "known_error": "In our tests on eleven compounds of Cr to Ni, VASP's U, which acts on other orbitals than our DFT code's, gave the d states 1 to 9 points more of the valence edge, in one made the lowest empty state another band's, and moved the d states' centre up by up to 0.4 eV and the anion's p down by up to 0.6 in the five where those were compared, while another choice of orbitals often changes a share by 10 to 60% of itself."}, "notes": ["Our DFT code projects the states on free atoms' orbitals, made orthogonal by Löwdin's method, and our own script averages over energy, so counts and shares are approximate.", "A shell's centre is the mean energy of the middle 80% of its filled states, over all its element's atoms, and its marks are the means around their 10% and 90% points. Its count includes its share of the bonds, so a formally empty shell has one too.", "Energies are from the valence-band top, and states are counted down to −17 eV. A shell may have gaps between its marks, so its centre is a mean and needn't be a level. Weight in a distant band can pull a mark far out, and the centre too.", "The U lowers the filled states of the shell that it acts on and raises the empty ones, so these figures depend on its size.", "The shares of the highest filled and the lowest empty state are means over any states that are degenerate with them. Those within 0.3 eV can differ, since a flatter band nearby can outweigh that state.", "The rest of the states lies in shells that aren't named, such as most elements' outer s, or in no orbital, as between the atoms. Most metals' empty p shells aren't projected on, so their neighbours' counts and shares take in part of that weight.", "These states are calculated without spin–orbit coupling, which would split W 5d.", "The remaining notes are on the crystal's structure and ground state.", "The magnetic orders were compared without spin–orbit coupling, which is strong on W, and can change which is lowest.", "r²SCAN+U+rVV10 can choose the wrong magnetic order, or give one to a crystal that really has none.", "With a U, an order of the d orbitals can distort a crystal far more than it really does."], "caution": "The crystal's structure or ground state is in some doubt; see the notes after the results.", "structure": {"cell": {"a": 11.805, "b": 6.932, "c": 7.177, "beta": 126.92}, "sites": [["K", "4i", 0.2476, 0, 0.7411], ["W", "2a", 0, 0, 0], ["Cl", "4i", 0.2487, 0, 0.299], ["Cl", "8j", 0.029, 0.2426, 0.7924]], "relaxed_in": "r²SCAN+U+rVV10 (U = 3 eV on W)", "starting_structure": "a calculated one from the Materials Project"}, "values": {"filled_shells": {"K 3p": {"electrons_per_atom": 6.0, "centre_eV": -12.49, "lower_mark_eV": -12.5, "upper_mark_eV": -12.4}, "W 5d": {"electrons_per_atom": 4.2, "centre_eV": null, "lower_mark_eV": null, "upper_mark_eV": -0.2}, "Cl 3p": {"electrons_per_atom": 5.5, "centre_eV": -2.6, "lower_mark_eV": -4.4, "upper_mark_eV": -1.4}}, "shares_within_0.3_eV_of_the_valence_band_top_percent": {"Cl 3p": 51, "W 5d": 46, "the rest": 3}, "shares_within_0.3_eV_of_the_conduction_band_bottom_percent": {"W 5d": 74, "Cl 3p": 23, "the rest": 3}, "shares_of_the_highest_filled_state_percent": {"Cl 3p": 53, "W 5d": 44, "the rest": 2}, "shares_of_the_lowest_empty_state_percent": {"W 5d": 75, "Cl 3p": 21, "the rest": 4}}, "ground_state": {"method": "r²SCAN+U+rVV10", "program": "our DFT code", "energy_above_hull_meV_per_atom": 0, "magnetic_order": "antiferromagnetic"}, "notes_on_the_results": {"notes": ["Part of W 5d lies far down, among the s bands, which pull its lower mark down to −8.8 eV, and can pull its centre too, which comes out at −3.51 eV, so neither is given as a value.", "The highest energy at which K 3p holds most of the states is −12.43 eV, and the next band begins 7.00 eV above that.", "The remaining notes are on the crystal's structure and ground state.", "The crystal's relaxation began in space group Fm-3m with 9 atoms in the primitive cell, and didn't keep that symmetry.", "The electrons with a U may settle in several states, and this is the lowest that a search found in this cell.", "The gap in r²SCAN+U+rVV10 may be too narrow, but a U on Mo or W can also open a gap in a crystal that is really a metal."]}, "run_times": {"this_property": ["Our DFT code, r²SCAN+U+rVV10 single point with density of states (18 atoms, 48 k-points, 384-point k-mesh for the density of states, spin-polarised): 72 s on 16 vCPUs (AMD EPYC)."]}}